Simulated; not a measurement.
{"material": "amorphous Ge₄₉Sb₁₂Se₃₉", "family": "infrared chalcogenide glasses", "design": {"base": "Ge", "second": "Se", "second_percent": 39, "third": "Sb", "third_percent": 12, "fourth": null, "fourth_percent": 0}, "nominal_atomic_percent": {"Ge": 49.0, "Sb": 12.0, "Se": 39.0}, "method": "One cell of this glass, which learned potentials quenched from the melt and DFT then relaxed. One cell's values scatter about the glass's. The melts were cooled under a load, which was chosen to bring six trial glasses near their measured densities. So fast a quench leaves more disorder than a real glass has, and the composition may really crystallise or unmix. The cells were relaxed in r²SCAN+rVV10 at one k-point, without spin, first by VASP and then more tightly by our DFT code, which moved this cell's atoms by up to 0.04 Å. The density, the neighbours, the spectrum and HSE06's levels are our DFT code's, of the cells as it left them. The moduli, the formation energy and any dielectric constant are VASP's, of the cells as VASP had left them. A cell counts as relaxed if no force is over 0.15 eV/Å. A learned potential proposes how the ions follow a strain or a field, and directions in which it slides are pinned. That can leave one cell's modulus a fifth too high. The moduli are Voigt's averages, an upper bound. Neighbours are counted within 0.4 Å of the sum of their covalent radii but not across four-membered rings, and their means are over the atoms. The mean bond length averages each kind of bond's median. The formation energy is from the elements' crystals and molecules, whose runs had their own cutoff and k-meshes, with no correction. The electrons' responses are plain r²SCAN's. The spectrum is our DFT code's, of independent electrons on a 2×2×2 mesh, with the empty bands raised by HSE06's shift. Tauc's line is fitted where α is 100,000 to 400,000 per cm. The index is at 1550 nm, from that spectrum alone. The index leaves out the defects' absorption, below the Tauc gap or under 0.25 eV in r²SCAN. A nearly gapless cell's index can be a fifth from the others'. In plain r²SCAN this cell's gap is 0.26 eV at Γ, but 0.10 eV on the spectrum's mesh, so a gap at Γ overstates its band gap.", "check_against_measurements": {"summary": "Against measurements on chalcogenide films and glasses, this method's mean error, and its root-mean-square error in a change, were: density 3% low and 4% (32 cases, and 1 with no value); Young's modulus 14% low and 20% (32 cases); index 7% high and 11% (18 cases); dielectric constant κ 4% high and 24% (8 cases, and 2 with no value); Tauc gap 22% low and 29% (27 cases). Over amorphous materials of all sorts, they were 1% high and 2% for 50 bond lengths, and 1% high and 13% for 53 coordination numbers. Between like materials the Tauc gap did no better than predicting no change. There were too few cases to judge dielectric constant κ. No formation energy or thermal conductivity was compared. The check didn't have our DFT code's relaxation, spectra and levels, so the errors with those are untested.", "properties": {"density": {"bar": "met", "least_change_taken_as_resolved": "10%"}, "Young's modulus": {"bar": "missed, with an error in a change of 20%, against a bar of 13% and 44% for predicting no change", "least_change_taken_as_resolved": "22%"}, "refractive index": {"bar": "missed, with an error in a change of 11%, against a bar of 3.5% and 22% for predicting no change", "least_change_taken_as_resolved": "13%"}, "mean bond length": {"bar": "missed, with an error in a change of 2.7% among films, against a bar of 2% and 22% for predicting no change", "least_change_taken_as_resolved": "4%"}, "mean coordination number": {"bar": "missed, with an error in a change of 13% (15% among films), against a bar of 10% and 69% for predicting no change", "least_change_taken_as_resolved": "17%"}}, "failed": {"Tauc gap, between like materials": "an error in a change of 29%, against a bar of 9% and 24% for predicting no change"}}, "atoms_in_the_cell": {"Ge": 49, "Sb": 12, "Se": 39}, "density_g_per_cm3": 5.097, "youngs_modulus_gpa": null, "mean_coordination": 3.14, "mean_bond_length_angstrom": 2.528, "formation_energy_ev_per_atom": -0.051, "refractive_index": 3.989, "tauc_gap_ev": 0.612, "bulk_modulus_gpa": null, "shear_modulus_gpa": null, "hse06_gap_between_levels_at_gamma_ev": 0.438, "failures": ["It gave no response to a field. As VASP had left it, its gap in r²SCAN is under 0.25 eV, which is too narrow for a finite field."], "structure_from_the_learned_potential": {"cubic_cell_side_angstrom": 13.829, "positions_angstrom": {"Ge": [[12.769, 4.171, 0.645], [5.733, 12.307, 13.014], [2.927, 10.641, 3.53], [10.79, 2.978, 13.619], [7.866, 10.159, 7.648], [4.475, 12.278, 4.686], [10.316, 6.438, 12.101], [0.033, 4.166, 7.755], [0.362, 13.426, 10.933], [5.525, 2.379, 5.261], [5.761, 10.658, 9.19], [1.461, 8.933, 0.263], [6.431, 6.554, 1.174], [2.992, 6.851, 8.028], [7.857, 4.21, 8.246], [8.431, 7.021, 4.266], [2.837, 2.228, 0.824], [6.359, 2.204, 2.081], [3.093, 7.776, 10.34], [5.129, 8.978, 10.845], [3.928, 4.532, 8.143], [7.615, 4.368, 1.129], [6.734, 11.455, 5.665], [11.716, 12.325, 9.054], [10.044, 8.9, 2.893], [3.561, 11.765, 8.857], [8.772, 12.174, 10.857], [12.146, 8.145, 1.519], [1.899, 3.699, 9.288], [0.615, 12.31, 6.236], [8.545, 8.151, 12.275], [0.182, 8.711, 4.933], [12.442, 9.429, 11.702], [10.317, 12.213, 4.773], [9.508, 13.586, 12.896], [3.668, 0.196, 7.872], [6.831, 7.204, 10.805], [11.958, 1.086, 2.434], [7.576, 12.603, 2.635], [1.611, 4.578, 11.618], [3.525, 6.047, 12.058], [10.343, 10.306, 6.441], [11.378, 4.617, 8.134], [6.007, 0.94, 13.636], [12.324, 6.407, 13.547], [13.396, 13.441, 1.049], [13.537, 1.095, 12.816], [0.914, 3.133, 13.426], [8.239, 6.612, 8.827]], "Sb": [[2.614, 12.037, 11.319], [10.853, 6.908, 9.445], [1.702, 0.565, 2.539], [1.372, 9.464, 11.403], [4.133, 8.896, 6.591], [4.93, 9.554, 13.566], [1.256, 3.234, 3.911], [7.673, 8.886, 0.81], [9.625, 3.43, 4.781], [2.794, 11.191, 0.943], [3.796, 6.942, 0.705], [5.789, 3.083, 9.54]], "Se": [[12.36, 10.433, 7.803], [2.481, 1.391, 9.591], [10.385, 11.321, 2.553], [0.099, 2.439, 6.091], [0.725, 6.416, 7.183], [10.888, 5.384, 5.895], [4.313, 3.627, 2.052], [7.295, 4.204, 5.848], [13.285, 0.234, 8.789], [9.015, 4.418, 12.76], [12.97, 10.089, 0.297], [3.095, 8.351, 4.281], [7.94, 11.833, 0.066], [11.378, 8.636, 5.021], [2.766, 0.074, 5.654], [9.757, 1.574, 1.487], [11.775, 0.307, 4.741], [12.142, 11.915, 11.403], [9.5, 12.959, 8.65], [5.758, 5.158, 11.605], [0.545, 11.129, 3.978], [11.529, 1.87, 11.679], [2.062, 10.477, 7.475], [7.783, 1.412, 12.087], [6.139, 6.728, 3.53], [0.142, 7.384, 2.848], [9.153, 9.718, 10.509], [6.373, 12.627, 10.477], [6.768, 10.367, 3.531], [8.216, 13.369, 5.286], [5.145, 13.467, 2.703], [12.544, 3.523, 2.963], [9.795, 2.854, 8.569], [5.857, 1.112, 7.516], [3.948, 1.696, 12.631], [7.271, 7.83, 6.978], [3.74, 3.976, 5.83], [13.764, 6.34, 11.552], [9.431, 5.107, 2.675]]}}, "structure_relaxed_by_dft": {"cubic_cell_side_angstrom": 13.819, "positions_angstrom": {"Ge": [[12.737, 4.138, 0.645], [5.748, 12.317, 12.877], [2.867, 10.645, 3.521], [10.78, 2.946, 13.574], [7.717, 10.204, 7.626], [4.437, 12.325, 4.627], [10.339, 6.419, 12.018], [0.035, 4.161, 7.804], [0.396, 13.432, 11.022], [5.508, 2.33, 5.3], [5.723, 10.692, 9.176], [1.347, 8.802, 0.34], [6.469, 6.5, 1.138], [2.934, 6.915, 7.977], [7.861, 4.204, 8.244], [8.396, 6.935, 4.273], [2.841, 2.267, 0.907], [6.312, 2.029, 2.225], [3.129, 7.833, 10.291], [5.168, 9.02, 10.871], [3.918, 4.621, 8.143], [7.59, 4.268, 1.063], [6.621, 11.461, 5.614], [11.836, 12.367, 9.048], [9.979, 8.828, 3.001], [3.571, 11.827, 8.845], [8.861, 12.169, 10.791], [11.994, 8.074, 1.548], [1.913, 3.733, 9.341], [0.647, 12.313, 6.277], [8.6, 8.132, 12.256], [0.119, 8.658, 4.971], [12.508, 9.394, 11.54], [10.249, 12.155, 4.814], [9.528, 13.573, 12.909], [3.656, 0.265, 7.848], [6.87, 7.231, 10.788], [11.924, 1.052, 2.436], [7.605, 12.591, 2.524], [1.672, 4.602, 11.679], [3.548, 6.13, 12.054], [10.41, 10.304, 6.614], [11.372, 4.588, 8.106], [6.021, 0.92, 13.649], [12.273, 6.356, 13.545], [13.405, 13.427, 1.09], [13.568, 1.126, 12.869], [0.943, 3.164, 13.483], [8.224, 6.607, 8.801]], "Sb": [[2.649, 12.069, 11.358], [10.848, 6.905, 9.335], [1.633, 0.619, 2.593], [1.448, 9.484, 11.457], [4.205, 8.803, 6.451], [4.928, 9.603, 13.605], [1.156, 3.334, 3.959], [7.776, 8.795, 0.808], [9.557, 3.407, 4.715], [2.608, 11.12, 0.927], [3.817, 6.96, 0.719], [5.746, 3.149, 9.551]], "Se": [[12.595, 10.53, 7.773], [2.556, 1.451, 9.647], [10.32, 11.257, 2.582], [0.103, 2.425, 6.134], [0.657, 6.402, 7.079], [10.939, 5.298, 5.836], [4.351, 3.574, 2.19], [7.271, 4.179, 5.851], [13.364, 0.345, 8.885], [9.035, 4.393, 12.661], [12.761, 9.967, 0.212], [3.078, 8.321, 4.18], [7.958, 11.756, 13.758], [11.385, 8.607, 5.137], [2.808, 0.151, 5.599], [9.729, 1.528, 1.443], [11.704, 0.287, 4.741], [12.18, 11.904, 11.397], [9.613, 12.864, 8.532], [5.756, 5.187, 11.597], [0.503, 11.112, 4.052], [11.609, 1.875, 11.642], [2.153, 10.488, 7.448], [7.842, 1.452, 12.145], [6.136, 6.644, 3.511], [0.083, 7.382, 2.837], [9.124, 9.727, 10.449], [6.452, 12.677, 10.403], [6.705, 10.392, 3.442], [8.113, 13.372, 5.204], [5.09, 13.449, 2.576], [12.475, 3.519, 2.97], [9.802, 2.834, 8.571], [5.872, 1.153, 7.565], [3.943, 1.746, 12.689], [7.147, 7.849, 7.003], [3.733, 3.961, 5.858], [13.727, 6.274, 11.544], [9.385, 5.111, 2.627]]}}, "structure_as_vasp_had_left_it": {"cubic_cell_side_angstrom": 13.831, "positions_angstrom": {"Ge": [[12.75, 4.147, 0.646], [5.752, 12.321, 12.888], [2.866, 10.669, 3.537], [10.796, 2.949, 13.583], [7.724, 10.217, 7.632], [4.44, 12.347, 4.646], [10.35, 6.425, 12.023], [0.032, 4.168, 7.806], [0.409, 13.452, 11.023], [5.504, 2.329, 5.304], [5.726, 10.703, 9.178], [1.346, 8.809, 0.355], [6.465, 6.492, 1.14], [2.928, 6.93, 7.974], [7.87, 4.206, 8.245], [8.394, 6.936, 4.28], [2.847, 2.269, 0.915], [6.309, 2.001, 2.253], [3.133, 7.839, 10.295], [5.176, 9.026, 10.873], [3.922, 4.636, 8.153], [7.59, 4.25, 1.061], [6.635, 11.486, 5.622], [11.849, 12.375, 9.055], [9.972, 8.841, 2.998], [3.572, 11.844, 8.859], [8.874, 12.178, 10.804], [12.0, 8.087, 1.549], [1.911, 3.742, 9.347], [0.638, 12.322, 6.292], [8.605, 8.135, 12.272], [0.114, 8.656, 4.98], [12.518, 9.401, 11.545], [10.26, 12.172, 4.813], [9.548, 13.582, 12.927], [3.655, 0.272, 7.859], [6.879, 7.236, 10.79], [11.948, 1.057, 2.434], [7.633, 12.591, 2.52], [1.676, 4.605, 11.691], [3.555, 6.135, 12.063], [10.414, 10.317, 6.617], [11.382, 4.596, 8.106], [6.027, 0.912, 13.67], [12.284, 6.366, 13.557], [13.419, 13.428, 1.088], [13.588, 1.124, 12.881], [0.946, 3.169, 13.501], [8.231, 6.614, 8.798]], "Sb": [[2.66, 12.083, 11.384], [10.86, 6.923, 9.333], [1.636, 0.613, 2.601], [1.453, 9.489, 11.475], [4.221, 8.822, 6.461], [4.918, 9.611, 13.611], [1.163, 3.339, 3.967], [7.755, 8.807, 0.81], [9.569, 3.402, 4.712], [2.609, 11.141, 0.935], [3.806, 6.956, 0.726], [5.751, 3.152, 9.56]], "Se": [[12.609, 10.539, 7.774], [2.555, 1.457, 9.666], [10.324, 11.276, 2.576], [0.107, 2.422, 6.141], [0.643, 6.408, 7.067], [10.948, 5.304, 5.832], [4.362, 3.568, 2.208], [7.279, 4.178, 5.851], [13.375, 0.344, 8.883], [9.05, 4.392, 12.664], [12.767, 9.983, 0.211], [3.092, 8.345, 4.183], [7.966, 11.754, 13.768], [11.389, 8.615, 5.133], [2.809, 0.162, 5.604], [9.747, 1.528, 1.441], [11.723, 0.287, 4.74], [12.198, 11.916, 11.405], [9.622, 12.868, 8.537], [5.767, 5.19, 11.608], [0.497, 11.119, 4.062], [11.626, 1.871, 11.651], [2.152, 10.5, 7.463], [7.853, 1.45, 12.167], [6.132, 6.633, 3.517], [0.082, 7.39, 2.836], [9.137, 9.733, 10.464], [6.46, 12.688, 10.415], [6.718, 10.402, 3.454], [8.125, 13.399, 5.196], [5.094, 13.457, 2.582], [12.492, 3.53, 2.975], [9.814, 2.838, 8.574], [5.877, 1.154, 7.579], [3.955, 1.753, 12.706], [7.142, 7.861, 7.001], [3.732, 3.97, 5.866], [13.742, 6.283, 11.555], [9.389, 5.112, 2.624]]}}, "notes_on_the_results": {"why_null": "Values of youngs_modulus_gpa, bulk_modulus_gpa and shear_modulus_gpa that aren't known to be sound are left out."}, "run_times": ["melt and quench on a learned NEP in LAMMPS, and an anneal on PET-MAD-S 1.6, 6 runs (100 atoms): 762 to 1,292 s each on 4 vCPUs (AMD EPYC, Intel Xeon).", "r²SCAN+rVV10 relaxation in our DFT code, 6 runs (100 atoms): 77 to 197 s each on 8 vCPUs (AMD EPYC, Intel Xeon).", "r²SCAN optical spectrum and HSE06 levels in our DFT code, 6 runs (100 atoms): 116 to 446 s each on 16 vCPUs (AMD EPYC, Intel Xeon)."]}